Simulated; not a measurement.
{"formula": "Zr6ZnIn", "space_group": "P4/mmm", "property": "electric field gradients and quadrupole couplings", "method": {"name": "r²SCAN", "program": "dft", "known_error": "In our tests on 74 crystals, 83 quadrupole couplings of various elements lay typically 10% from the measured ones, and within 25% four times in five, though small ones can be far off."}, "notes": ["The gradients are for atoms at rest. Vzz is the tensor's principal value of largest size. A coupling is the size of eQVzz/h, for the isotope's tabulated quadrupole moment Q (Stone, IAEA, INDC(NDS)-0833, 2021). A site's number counts its element's sites in the structure's order.", "Spin–orbit coupling is left out, which can move the gradients at and beside In. In our tests it moved some heavy elements' by next to nothing, and Bi's in Bi₂Se₃ by over half."], "caution": "Some of these results are doubtful; see the notes after them.", "values": {"sites": {"Zr1": {"Vzz_1e21_V_per_m2": 3.61, "asymmetry": 0.0, "isotope": "91Zr", "quadrupole_coupling_size_MHz": 15.4, "highest_NQR_line_MHz": 4.61}, "Zr2": {"Vzz_1e21_V_per_m2": -1.52, "asymmetry": 0.0, "isotope": "91Zr", "quadrupole_coupling_size_MHz": 6.46, "highest_NQR_line_MHz": 1.94}, "Zr3": {"Vzz_1e21_V_per_m2": 1.16, "asymmetry": 0.01, "isotope": "91Zr", "quadrupole_coupling_size_MHz": 4.92, "highest_NQR_line_MHz": 1.48}, "Zn": {"Vzz_1e21_V_per_m2": -0.25, "asymmetry": 0.0, "isotope": "67Zn", "quadrupole_coupling_size_MHz": 0.73, "highest_NQR_line_MHz": 0.219}, "In": {"Vzz_1e21_V_per_m2": 0.59, "asymmetry": 0.0, "Vzz_axis": "along c", "isotope": "115In", "quadrupole_coupling_size_MHz": 11.1, "highest_NQR_line_MHz": 1.84}}}, "structure": {"cell": {"a": 4.41, "c": 8.79}, "sites": [["Zr", "1a", 0, 0, 0], ["Zr", "1b", 0, 0, 0.5], ["Zr", "4i", 0, 0.5, 0.2428], ["Zn", "1c", 0.5, 0.5, 0], ["In", "1d", 0.5, 0.5, 0.5]], "relaxed_in": "r²SCAN", "starting_structure": "a calculated one from the Alexandria database"}, "ground_state": {"method": "r²SCAN", "program": "dft", "energy_above_hull_meV_per_atom": 17, "magnetic_order": "none"}, "notes_on_the_results": {"notes": ["By Löwdin's projections, In's p orbital along the axis of Vzz holds 0.94 electrons, and the two across it 0.91 each on average. These counts move charge from anions to cations, so they compare only between sites with like neighbours, and to about 0.03 electron. In our tests an imbalance of under 0.2 electron followed the gradient poorly.", "At Zr1, Zr2, Zr3 and Zn, a coarser mesh of k-points may change the gradient by up to a quarter, or by 0.04 × 10²¹ V/m² where it is small."]}, "run_times": {"this_property": ["r²SCAN single point with electric field gradients (8 atoms, 2,366 k-points): 15 s on 16 vCPUs (AMD EPYC).", "r²SCAN single point with electric field gradients (8 atoms, 1,000 k-points): 21 s on 4 vCPUs (AMD EPYC).", "r²SCAN single point (8 atoms, 512 k-points): 19 s on 4 vCPUs (AMD EPYC).", "Together these used 6.7 vCPU-minutes."]}}